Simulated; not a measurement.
{"formula": "BiCuOSe", "space_group": "P4/nmm", "property": "the elastic constants, and the bulk, shear and Young's moduli", "method": {"name": "small strains, starting from the crystal as relaxed in r²SCAN+D4", "program": "our DFT code", "run_in": "r²SCAN+D4", "as_run": ["Our DFT code strained the relaxed crystal, in r²SCAN+D4."], "in_general": "The cell is strained slightly along each independent direction, its atoms are relaxed, and the elastic constants are read from the stresses, in the ground state's own method and magnetic order. The moduli are Hill's means for a dense polycrystal at 0 K. They say how a perfect crystal gives at first, and nothing of when it yields or breaks. Our DFT code, VASP or ABINIT gives the forces and stresses, and our own scripts fit the constants to them. Outside our DFT code they also relax the atoms, and they correct VASP's stress for its cutoff."}, "notes": ["Our DFT code strained the relaxed crystal, in r²SCAN+D4."], "structure": {"origin_choice": 2, "cell": {"a": 3.904, "c": 8.967}, "sites": [["Bi", "2c", 0.25, 0.25, 0.3602], ["Cu", "2a", 0.75, 0.25, 0], ["O", "2b", 0.75, 0.25, 0.5], ["Se", "2c", 0.25, 0.25, 0.8269]], "relaxed_in": "r²SCAN+D4", "starting_structure": "a calculated one from the Materials Project"}, "values": {"bulk_modulus_in_GPa": 90, "shear_modulus_in_GPa": 36, "Young's_modulus_in_GPa": 95}, "notes_on_the_results": {"notes": ["Elastic constants in GPa (atoms relaxed under strains of about 1%, x along a and y in the plane of a and b): C₁₁ = 161, C₁₂ = 68.6, C₁₃ = 65.0, C₃₃ = 109, C₄₄ = 30.2, C₆₆ = 46.5.", "A polycrystal, by Hill's mean: bulk modulus 90.2 GPa, shear modulus 36.0 GPa, Young's modulus 95.3 GPa, Poisson's ratio 0.32.", "A scan of these strained cells with the program dftd4 found no sharp step in D4."]}, "run_times": {"this_calculation": ["Our DFT code, r²SCAN+D4 relaxation in a fixed cell for the elastic constants, 4 runs (8 atoms, 384 k-points): from 9 s (3 steps) to 48 s (5 steps) on 16 vCPUs (AMD EPYC), summing to 83 s.", "Our DFT code, r²SCAN+D4 relaxation in a fixed cell for the elastic constants (8 atoms, 384 k-points, 1 step): 15 s on 4 vCPUs (AMD EPYC).", "dftd4, D4 dispersion coefficients under strain (8 atoms): 1 s on 4 vCPUs (AMD EPYC).", "Together these used 23 vCPU-minutes."]}}